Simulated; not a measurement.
{"material": "NiAl(110) on BaF₂(111) (fluorite structure)", "family": "metal films on oxides and halides", "design": {"metal": "NiAl(110)", "substrate": "BaF2(111)"}, "interface": "NiAl(110) on BaF₂(111) (fluorite structure)", "metal_structure": "caesium chloride", "model": "A clean film on a clean face, at 0 K. It is strained to a common cell with at least six of its atoms to a layer, and never to a smaller one or a multiple of that, even where the two lattices match, so it usually meets the face at many different sites. The work of adhesion is the work to part them, or twice the metal's surface energy if that is less. The contact angle follows from it by the Young–Dupré equation.", "method": "r²SCAN+rVV10 with PAW at 450 eV, in the DFT code. The learned potential PET-MAD searched for the face's reconstruction and the film's placing, and DFT relaxed the lowest that it found, with the ceramic's lower half held and the film's outer layers rigid. There is no dipole correction. Each material's crystal and surface energy, and an insulator's band edges, were calculated once beforehand, and aren't among this design's timed runs.", "check_against_measurements": {"summary": "The work of adhesion was compared with published wetting, mostly read at second hand (Harding 1970, Ogino 1973, Li 1992, Gladkikh 2015, and others). Nearly all is of liquid drops, whose works were divided by 0.78, the median ratio of the liquids' measured tensions to the calculated surface energies. On 46 pairs, changes were 0.73 J/m² off, against 0.84 for predicting none, but changes of substrate alone were no better than predicting none, and Fe, Co and Ni on silica came out about 1 J/m² too low. So the least change is supported only for a change of metal. A single contact angle, fitted to all pairs, does better, at 0.60. Pairs that reacted in the laboratory were left out, though some are allowed here, such as Ti on MgO. The angle was not scored, and the height and the barrier are unchecked. Three pairs that were found later, on Y₂O₃ and BaTiO₃, were missed by 0.4 to 0.6 J/m², and leave those figures nearly as they are. Only 16 of the listed crystals were compared, so the rest are unchecked, as are films of Sb, Bi and compounds.", "properties": {"work of adhesion": {"bar": "missed, with an error in a change of 0.73 J/m² where at most 0.45 was allowed, and 73% of signs right where 80% were needed", "least_change_taken_as_resolved": "0.8 J/m²"}}, "failed": {"a work of adhesion's change between two substrates": "an error in a change of 0.68 J/m², against a bar of 0.45 and 0.60 for predicting no change"}}, "known_limit": "The work to part is the strained film's, while the metal's surface energy is the unstrained one. The contact angle, the cap on the work of adhesion and any interface energy therefore mix the two, and may be biased where the strain changes the film's area by over 5%, as it does in this cell. The size of that bias wasn't calculated.", "warnings": ["The film is perfectly ordered, and none of its elements is let gather at a face. Its contact angle is only formal."], "work_of_adhesion_J_per_m2": 0.77, "work_to_part_J_per_m2": 0.77, "work_to_part_before_sides_relax_J_per_m2": 1.1, "work_to_part_by_PET_MAD_J_per_m2": 0.56, "given_back_as_sides_relax_J_per_m2": {"film": 0.15, "ceramic": 0.18}, "contact_angle_degrees": 128, "metal_surface_energy_J_per_m2": 2.0, "ceramic_surface_energy_mean_of_both_faces_J_per_m2": 0.43, "first_layer_above_highest_ceramic_atom_angstrom": 2.28, "first_layer_to_nearest_ceramic_atom": {"Al–F": {"least_angstrom": 1.87, "mean_angstrom": 2.7, "film_atoms": 6, "film_atoms_near_the_least": 3, "near_means_within_angstrom": 0.35}, "Al–Ba": {"least_angstrom": 3.67, "mean_angstrom": 3.75, "film_atoms": 6, "film_atoms_near_the_least": 6, "near_means_within_angstrom": 0.35}, "Ni–F": {"least_angstrom": 3.29, "mean_angstrom": 3.42, "film_atoms": 6, "film_atoms_near_the_least": 5, "near_means_within_angstrom": 0.35}, "Ni–Ba": {"least_angstrom": 3.67, "mean_angstrom": 3.83, "film_atoms": 6, "film_atoms_near_the_least": 5, "near_means_within_angstrom": 0.35}}, "in_the_top_angstrom_of_a_cell_of_the_bare_face": "1 F and 1 Ba", "area_angstrom2": 65.8, "film_principal_strains": [0.0166, -0.0662], "angle_as_laid_between_film_shortest_in_plane_bond_and_face_shortest_repeat_degrees": 7.6, "k_mesh": [4, 3, 1], "electron_barrier_with_HSE06_edges_eV": 2.64, "ceramic_HSE06_gap_on_its_mesh_eV": 8.87, "barrier_range_over_the_middle_atoms_eV": 0.24, "barrier_definition": "The bulk's HSE06 conduction edge, lined up on the electrostatic potential at the slab's middle atoms, less the slab's r²SCAN+rVV10 Fermi level. The range is the span of those atoms' line-ups. That span is between single sites of a thin, relaxed slab, and isn't the mean's error. In 173 test designs the innermost atoms alone moved the mean by at most about 0.25 eV.", "bulk_HSE06_and_r2SCAN_edges_seconds_on_16_CPUs": 5, "crystals": ["NiAl is indexed in Pm-3m, with a = 2.857 Å, as DFT relaxed it. It started from the Crystallography Open Database's entry 9008802, which PET-MAD relaxed first."], "structure_relaxed_by_PET_MAD": {"cell_angstrom": [[6.535, 3.773, 0.0], [-4.357, 7.546, 0.0], [0.0, 0.0, 28.564]], "elements": ["F", "F", "F", "F", "Ba", "Ba", "Ba", "Ba", "F", "F", "F", "F", "F", "F", "F", "F", "Ba", "Ba", "Ba", "Ba", "F", "F", "F", "F", "F", "F", "F", "F", "Ba", "Ba", "Ba", "Ba", "F", "F", "F", "F", "Al", "Al", "Al", "Al", "Al", "Al", "Ni", "Ni", "Ni", "Ni", "Ni", "Ni", "Al", "Al", "Al", "Al", "Al", "Al", "Ni", "Ni", "Ni", "Ni", "Ni", "Ni", "Al", "Al", "Al", "Al", "Al", "Al", "Ni", "Ni", "Ni", "Ni", "Ni", "Ni", "Al", "Al", "Al", "Al", "Al", "Al", "Ni", "Ni", "Ni", "Ni", "Ni", "Ni"], "positions_angstrom": [[2.184, 6.288, 5.5], [-2.173, 6.288, 5.5], [0.006, 10.062, 5.5], [0.006, 2.515, 5.5], [0.002, 5.03, 6.322], [2.18, 8.804, 6.322], [-2.176, 8.804, 6.322], [4.359, 5.03, 6.322], [-2.172, 3.774, 7.232], [0.006, 7.547, 7.232], [-4.351, 7.547, 7.232], [2.184, 3.774, 7.232], [0.002, 5.032, 8.972], [2.18, 8.805, 8.972], [2.18, 1.259, 8.972], [4.358, 5.032, 8.972], [-2.178, 3.773, 9.886], [0.0, 7.546, 9.886], [0.0, 0.0, 9.886], [2.178, 3.773, 9.886], [2.21, 6.308, 10.888], [-2.166, 6.282, 10.862], [-0.029, 10.046, 10.805], [0.0, 2.531, 10.862], [-2.189, 3.772, 12.716], [0.096, 7.472, 12.656], [-4.429, 7.51, 12.582], [2.158, 3.9, 12.657], [2.212, 6.314, 13.554], [-2.192, 6.324, 13.494], [-0.082, 10.02, 13.41], [0.02, 2.494, 13.494], [0.055, 5.069, 14.63], [2.108, 9.078, 14.593], [-2.209, 8.791, 13.898], [4.555, 4.845, 14.593], [4.822, 4.596, 16.423], [8.212, 6.362, 16.909], [3.478, 7.045, 16.964], [6.679, 8.891, 16.474], [2.028, 9.433, 16.425], [5.254, 11.488, 16.91], [7.165, 4.141, 17.061], [4.091, 2.37, 17.083], [5.85, 6.69, 17.108], [2.486, 4.857, 17.114], [4.358, 9.279, 17.108], [1.086, 7.278, 17.113], [6.538, 5.439, 19.011], [3.277, 3.579, 19.004], [5.094, 7.979, 19.012], [1.811, 6.083, 19.041], [3.617, 10.499, 19.012], [0.375, 8.606, 19.004], [5.626, 3.254, 19.057], [8.905, 5.147, 19.043], [4.184, 5.768, 19.036], [7.444, 7.654, 19.03], [2.725, 8.294, 19.035], [5.989, 10.175, 19.03], [4.906, 4.515, 21.043], [8.173, 6.402, 21.043], [3.453, 7.03, 21.043], [6.721, 8.917, 21.043], [2.001, 9.546, 21.043], [5.269, 11.432, 21.043], [7.266, 4.201, 21.043], [3.998, 2.314, 21.043], [5.813, 6.716, 21.043], [2.546, 4.83, 21.043], [4.361, 9.232, 21.043], [1.093, 7.345, 21.043], [6.539, 5.458, 23.064], [3.272, 3.572, 23.064], [5.087, 7.974, 23.064], [1.82, 6.087, 23.064], [3.635, 10.489, 23.064], [0.367, 8.603, 23.064], [5.632, 3.257, 23.064], [8.899, 5.144, 23.064], [4.179, 5.773, 23.064], [7.447, 7.659, 23.064], [2.727, 8.288, 23.064], [5.995, 10.175, 23.064]]}, "structure_relaxed_by_DFT": {"cell_angstrom": [[6.535, 3.773, 0.0], [-4.357, 7.546, 0.0], [0.0, 0.0, 28.564]], "elements": ["F", "F", "F", "F", "Ba", "Ba", "Ba", "Ba", "F", "F", "F", "F", "F", "F", "F", "F", "Ba", "Ba", "Ba", "Ba", "F", "F", "F", "F", "F", "F", "F", "F", "Ba", "Ba", "Ba", "Ba", "F", "F", "F", "F", "Al", "Al", "Al", "Al", "Al", "Al", "Ni", "Ni", "Ni", "Ni", "Ni", "Ni", "Al", "Al", "Al", "Al", "Al", "Al", "Ni", "Ni", "Ni", "Ni", "Ni", "Ni", "Al", "Al", "Al", "Al", "Al", "Al", "Ni", "Ni", "Ni", "Ni", "Ni", "Ni", "Al", "Al", "Al", "Al", "Al", "Al", "Ni", "Ni", "Ni", "Ni", "Ni", "Ni"], "positions_angstrom": [[2.184, 6.288, 5.5], [-2.173, 6.288, 5.5], [0.006, 10.062, 5.5], [0.006, 2.515, 5.5], [0.002, 5.03, 6.322], [2.18, 8.804, 6.322], [-2.176, 8.804, 6.322], [4.359, 5.03, 6.322], [-2.172, 3.774, 7.232], [0.006, 7.547, 7.232], [-4.351, 7.547, 7.232], [2.184, 3.774, 7.232], [0.002, 5.032, 8.972], [2.18, 8.805, 8.972], [2.18, 1.259, 8.972], [4.358, 5.032, 8.972], [-2.178, 3.773, 9.886], [0.0, 7.546, 9.886], [0.0, 0.0, 9.886], [2.178, 3.773, 9.886], [2.21, 6.308, 10.843], [-2.166, 6.277, 10.826], [-0.028, 10.046, 10.774], [-0.005, 2.533, 10.827], [-2.186, 3.772, 12.65], [0.134, 7.459, 12.612], [-4.449, 7.498, 12.525], [2.166, 3.938, 12.613], [2.23, 6.322, 13.571], [-2.177, 6.318, 13.482], [-0.069, 10.026, 13.41], [0.023, 2.509, 13.483], [0.067, 5.079, 14.609], [2.124, 9.098, 14.583], [-2.207, 8.791, 13.602], [4.58, 4.844, 14.583], [4.814, 4.595, 16.443], [8.206, 6.365, 16.879], [3.473, 7.043, 16.943], [6.665, 8.886, 16.481], [2.024, 9.428, 16.444], [5.252, 11.48, 16.879], [7.169, 4.146, 17.057], [4.076, 2.36, 17.073], [5.844, 6.685, 17.114], [2.474, 4.858, 17.109], [4.348, 9.275, 17.114], [1.081, 7.271, 17.11], [6.538, 5.437, 18.978], [3.273, 3.579, 18.962], [5.092, 7.978, 18.974], [1.809, 6.082, 19.007], [3.615, 10.5, 18.978], [0.373, 8.602, 18.962], [5.62, 3.252, 19.008], [8.904, 5.147, 19.017], [4.186, 5.759, 19.012], [7.44, 7.652, 19.022], [2.718, 8.302, 19.012], [5.984, 10.174, 19.023], [4.903, 4.514, 21.009], [8.17, 6.401, 21.009], [3.45, 7.03, 21.009], [6.718, 8.916, 21.009], [1.998, 9.545, 21.009], [5.266, 11.432, 21.009], [7.263, 4.2, 21.009], [3.995, 2.313, 21.009], [5.81, 6.715, 21.009], [2.543, 4.829, 21.009], [4.358, 9.231, 21.009], [1.09, 7.344, 21.009], [6.536, 5.458, 23.029], [3.269, 3.571, 23.029], [5.084, 7.973, 23.029], [1.817, 6.086, 23.029], [3.632, 10.488, 23.029], [0.364, 8.602, 23.029], [5.629, 3.257, 23.029], [8.896, 5.143, 23.029], [4.176, 5.772, 23.029], [7.444, 7.659, 23.029], [2.724, 8.288, 23.029], [5.992, 10.174, 23.029]]}, "notes_on_the_results": {"warnings": ["The ceramic's top, from which the height is taken, is at its highest F, and 0.34 Å above the bare face's. Of the atoms in its outer 1 Å, 3 of 4 F have risen by 0.31 to 0.34 Å, 1 of 4 Ba has risen by 0.12 Å and 1 of 4 F has sunk by 0.67 Å. The rest have kept their heights within 0.1 Å."]}, "run_times": ["search of a film's placings with PET-MAD (84 atoms): 110 s on 16 vCPUs (AMD EPYC).", "r²SCAN+rVV10 relaxation of a slab, 5 runs (36 to 84 atoms): 38 to 364 s each on 16 vCPUs (AMD EPYC, Intel Xeon).", "r²SCAN+rVV10 levels of a slab (84 atoms): 86 s on 16 vCPUs (AMD EPYC)."]}